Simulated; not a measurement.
{"formula": "AgBi2InS5", "space_group": "Cmc2_1", "property": "point defect", "of": {"defect": "interstitial H"}, "method": {"name": "HSE06 supercell at one k-point, with the atoms held where r²SCAN left them after a search in PBEsol, and corrected for its size", "program": "VASP 6.6.1, with our DFT code for the band gap and the permittivities, and pydefect 0.10.1 for the correction", "known_error": "Hydrogen's levels were 0.09 eV from measured ones on average in eight semiconductors."}, "notes": ["Charges from +1 to −1 were calculated, in a supercell of 54 atoms whose images lie 10.6 Å apart. There, at one mean-value k-point, away from Γ, VASP relaxed twelve defect structures with PBEsol, and then, with r²SCAN, the best at each charge that the defect held. A relaxation stops, often at its first step in the second functional, once it is predicted to gain under 4 meV more in the first or 8 meV in the second, and that gain is counted. One that runs out of steps may have up to 50 meV left. The size correction (after Kumagai and Oba) uses a static permittivity of 16 to 84 by axis.", "Only its likeliest places were calculated, so a lower one may have been missed. Only the nearest neighbours are listed, so longer bonds may be left out.", "The remaining notes are on the crystal's structure and ground state.", "r²SCAN puts Cu's and Ag's filled d levels too high, so such a compound's gap is typically 0.6 to 1.1 eV too narrow, and can close.", "With spin–orbit coupling a gap in r²SCAN is usually too narrow, so it needn't be nearer the real one than the gap without."], "structure": {"cell": {"a": 3.923, "b": 17.691, "c": 12.714}, "sites": [["Ag", "4a", 0, 0.0124, 0], ["Bi", "4a", 0, 0.347, 0.2778], ["Bi", "4a", 0, 0.4047, 0.7338], ["In", "4a", 0, 0.2937, 0.9828], ["S", "4a", 0, 0.0033, 0.6972], ["S", "4a", 0, 0.1453, 0.924], ["S", "4a", 0, 0.2064, 0.329], ["S", "4a", 0, 0.2192, 0.6136], ["S", "4a", 0, 0.4347, 0.9328]], "relaxed_in": "r²SCAN", "starting_structure": "a calculated one from the Alexandria database"}, "values": {"host_band_gap_eV": 1.86, "stable_charges": [1, -1], "transition_levels": [{"charges": "+1/-1", "above_valence_band_eV": 1.61, "below_conduction_band_eV": 0.26}]}, "ground_state": {"method": "r²SCAN", "program": "our DFT code", "energy_above_hull_meV_per_atom": 46, "magnetic_order": "none"}, "notes_on_the_results": {"notes": ["VASP then ran HSE06 on three of the defect's structures and on the perfect cell, with the atoms held. Those are the states that were stable in r²SCAN or might become so, and the hybrid hasn't tested any other charge. The valence-band top is the perfect cell's highest level, moved by r²SCAN's step from its k-point to the true top, and the gap of 1.9 eV is HSE06's by our DFT code. These values leave out spin–orbit coupling, which narrows the ground state's gap by 0.33 eV.", "As the Fermi level rises through the gap, the defect's charge goes from +1 to −1. (+1/−1) lies 1.61 eV above the valence-band top and 0.26 eV below the conduction-band bottom. It takes more than one electron at once (negative U), and there the charge 0 lies 0.20 eV higher.", "Counting from the valence-band top, the study from r²SCAN's energies, in the same gap, has (+1/−1) at 1.57 eV.", "At a charge of +1, it has 1 S at 1.36 Å. At a charge of −1, it has 2 Bi at 1.95 to 2.09 Å, and one S atom has moved 0.7 Å away from it."]}, "run_times": {"this_property": ["Our DFT code, r²SCAN single point (18 atoms, 24 k-points): 15 s on 4 vCPUs (AMD EPYC).", "Our DFT code, HSE06 single point with band energies (18 atoms, 60 k-points, bands at 3 k-points): 4.1 min on 32 vCPUs (Intel Xeon).", "Our DFT code, r²SCAN single point with band energies (18 atoms, 81 k-points, bands at 4 k-points): 27 s on 4 vCPUs (AMD EPYC).", "Our DFT code, r²SCAN DFPT Γ-point phonons, permittivity and Born charges with their ground state (18 atoms, 81 k-points, further k-points of its own for the field's response): 2.9 min on 16 vCPUs (AMD EPYC).", "Our DFT code, r²SCAN DFPT Γ-point phonons with their ground state (18 atoms, 240 k-points): 4.5 min on 16 vCPUs (AMD EPYC).", "pydefect, finite-size charge corrections, 14 runs: 2 to 4 s each on 4 vCPUs, summing to 39 s.", "Its runs, timed or not, include those on the perfect crystal, and the semilocal search for the defect's structures."]}}